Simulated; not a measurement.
{"formula": "Ru2ZrAl", "space_group": "Fm-3m", "property": "plasma frequency and Fermi velocity", "method": {"name": "r²SCAN", "program": "The DFT code and BoltzTraP2 26.3.1", "known_error": "In our tests on 28 metals, its plasma frequencies missed the measured ones by 13% in the median and were mostly too high, most of all in the magnets Fe and FeSn, at 1.7 and 2.6 times the measured."}, "notes": ["BoltzTraP2 interpolated the bands from 120 irreducible k-points. The sums over the Fermi surface are at 300 K, without spin–orbit coupling. The plasma frequency is Drude's, unscreened. All electrons are taken to have one mean free path λ, which isn't calculated. Correlations that make electrons heavier are left out."], "structure": {"cell": {"a": 6.256}, "sites": [["Ru", "8c", 0.25, 0.25, 0.25], ["Zr", "4a", 0, 0, 0], ["Al", "4b", 0.5, 0.5, 0.5]], "relaxed_in": "r²SCAN", "starting_structure": "a calculated one from the Materials Project"}, "values": {"plasma_frequency_eV": 4.78, "rms_fermi_velocity_1e5_m_per_s": 3.99, "resistivity_times_mean_free_path_1e-16_ohm_m2": 9.21}, "ground_state": {"method": "r²SCAN", "program": "dft", "energy_above_hull_meV_per_atom": 3, "magnetic_order": "none"}, "notes_on_the_results": {"notes": ["On their own k-mesh, these sums have 0.84 states per eV and atom at the Fermi level."]}, "run_times": {"this_property": ["r²SCAN single point with band energies, 3 runs (4 atoms, 9×9×9 k-mesh): from 6 s (bands at 56 k-points) to 10 s (bands at 320 k-points) on 4 vCPUs (AMD EPYC), summing to 22 s.", "BoltzTraP2, band interpolation and Boltzmann transport, 2 runs (4 atoms, 3 bands): 5 s (56 irreducible k-points) and 5 s (120 irreducible k-points) on 4 vCPUs (Intel Xeon).", "Together these used 2.1 vCPU-minutes."]}}